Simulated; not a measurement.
{"formula": "AgAuSn4", "space_group": "I-4m2", "property": "relaxed structure and formation energy", "method": {"name": "r²SCAN", "program": "dft", "known_error": "On alloys and other crystals with few anions or none in our tests, it missed measured formation enthalpies by 0.05 eV per atom and volumes by 1.5% on average. Its competing phases and elements may have used any of our builds. Put on one zero, their energies agreed within 0.13 meV per atom in nine of ten, but about one magnetic run in fifty ended in another state."}, "notes": ["A learned potential took the relaxation's first steps, and DFT finished it. No distortion of lower symmetry was looked for, except any that an order of spins or orbitals brings, so the crystal may be unstable against one.", "The values with spin–orbit coupling rest on a further run, with no atom moved. All the others leave it out.", "The hull is built from a list of measured and predicted phases of these elements, in the same method. Most of those were relaxed by a learned potential and then loosely by DFT, which in a few left the potential's cell as it was.", "In our tests the cohesive energies of 22 transition metals missed by 0.4 eV per atom on average, and a compound carries its elements' errors in proportion.", "The states at the Fermi level are averaged over about 0.1 eV.", "A label such as Sn1 counts that element's sites, in the structure's order.", "The formation energy is relative to fcc Ag, fcc Au and grey Sn.", "Our list of phases has no other structure of this formula, so none was compared.", "r²SCAN puts grey tin, the reference for Sn, about 0.1 eV per atom too far below white tin, the metal (against the real difference in Mehl et al., arXiv:2010.07168). So a metal's formation energy can be about 0.1 eV too high for each Sn atom, as our fit to measured intermetallics also finds, with a wide scatter. That changes its energy above the hull only where elemental Sn is a competing phase."], "values": {"formation_energy_eV_per_atom": 0.104, "energy_above_hull_meV_per_atom": 152, "cohesive_energy_eV_per_atom": 3.12, "band_gap_eV": 0.0, "states_at_fermi_level_per_eV_per_atom": 0.44, "unenhanced_sommerfeld_coefficient_mJ_per_K2_per_mol_of_atoms": 1.04, "density_g_per_cm3": 8.91, "volume_Å3_per_atom": 24.23, "magnetic_order": "none", "formation_energy_with_spin_orbit_eV_per_atom": 0.106, "band_gap_with_spin_orbit_eV": 0.0, "states_at_fermi_level_with_spin_orbit_per_eV_per_atom": 0.45, "dimensions_of_bonding": 3, "is_polar": false, "nearest_neighbours_Å": {"Au–Sn": 2.79, "Ag–Sn": 2.81}, "neighbours": {"Ag": "6 Sn (2 at 2.81 and 4 at 2.91 Å) [octahedron, angles 79 to 101°]", "Au": "6 Sn (2 at 2.79 and 4 at 2.92 Å) [octahedron, angles 78 to 102°]", "Sn1": "1 Ag at 2.81 Å, 2 Au at 2.92 Å and 7 Sn at 3.05 to 3.63 Å", "Sn2": "1 Au at 2.79 Å, 2 Ag at 2.91 Å and 7 Sn at 3.05 to 3.63 Å"}, "shortest_distances_of_other_pairs_Å": {"Ag–Au": 3.62}, "lowest_mixture_of_other_formulas": [{"formula": "Au2Sn3", "space_group": "Pnma", "share_of_atoms": 0.417, "formation_energy_eV_per_atom": -0.115, "structure_is_from": "our own calculations"}, {"formula": "Sn", "share_of_atoms": 0.417}, {"formula": "Ag", "share_of_atoms": 0.167}], "energy_above_that_mixture_meV_per_atom": 152}, "structure": {"cell": {"a": 5.713, "c": 8.906}, "sites": [["Ag", "2a", 0, 0, 0], ["Au", "2c", 0, 0.5, 0.25], ["Sn", "4e", 0, 0, 0.3157], ["Sn", "4f", 0, 0.5, 0.5634]], "relaxed_in": "r²SCAN", "before_relaxation": {"source": "a calculated one from the Alexandria database", "space_group": "I-4m2", "cell": {"a": 5.673, "c": 9.264}, "sites": [["Ag", "2a", 0, 0, 0], ["Au", "2c", 0, 0.5, 0.25], ["Sn", "4e", 0, 0, 0.3149], ["Sn", "4f", 0, 0.5, 0.56]]}}, "notes_on_the_results": {"notes": ["No lower state came from starting with parallel spins."]}, "run_times": {"relaxation_and_ground_state": ["The learned potential PET-MAD, first guess at the structure, which DFT may not use (6 atoms): 11 s on 4 vCPUs (Intel Xeon).", "r²SCAN single point, 5 runs (6 atoms): from 4 s (6×6×6 k-mesh, light settings) to 19 s (6×6×6 k-mesh, spin-polarised, light settings) on 4 vCPUs (AMD EPYC), summing to 46 s.", "r²SCAN relaxation (6 atoms, 245 k-points, 6 steps): 11 s on 4 vCPUs (AMD EPYC).", "r²SCAN relaxation (6 atoms, 600 k-points, 4 steps): 10 s on 16 vCPUs (Intel Xeon).", "r²SCAN single point with band energies (6 atoms, 7×7×7 k-mesh, bands at 153 k-points): 56 s on 4 vCPUs (AMD EPYC).", "r²SCAN single point with density of states (6 atoms, 5×5×5 k-mesh, 10×10×10 k-mesh for the density of states): 10 s on 4 vCPUs (AMD EPYC).", "r²SCAN+SOC single point with density of states (6 atoms, 5×5×5 k-mesh, 10×10×10 k-mesh for the density of states): 28 s on 16 vCPUs (Intel Xeon).", "Together these used 19 vCPU-minutes."]}}